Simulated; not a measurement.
{"formula": "ScVO4", "space_group": "I4_1/amd", "property": "core-level binding energy in X-ray photoemission", "of": {"line": "V 2p3/2"}, "method": {"name": "HSE06 without the valence electrons' spin–orbit coupling, with a core electron taken out of one atom in a supercell of 48 atoms, and the valence electrons relaxed (ΔSCF)", "program": "dft", "known_error": "In our tests without moments, this calculation in HSE06 put 15 measured lines of elements past Ti too low by 0.4 to 2.8 eV, so only differences between one element's crystals should be set against measurements."}, "notes": ["The hole leaves the supercell charged. The DFT code adds 0.54 eV for its periodic images, with the electrons' permittivity of 4.4 to 5.2 that it gives in r²SCAN.", "Counted from the valence band's top, an energy tells as much of that top as of the atom's charge, and a spectrum that is counted from the Fermi level would lie higher.", "The energies are the calculation's own, with no measured line to set their scale. In the supercell, the DFT code's search for a lower state of the electrons was off. Satellites, vibrations and surfaces are left out.", "The remaining notes are on the crystal's structure and ground state.", "In our tests on thirteen oxides of pentavalent V, the gap in r²SCAN was from 13% narrower than the measured one to 30% wider, and more often wider."], "values": {"binding_energy_from_the_valence_band_top_eV": 514.01, "counted_from": "the valence band's top"}, "structure": {"origin_choice": 2, "cell": {"a": 6.781, "c": 6.116}, "sites": [["Sc", "4a", 0, 0.75, 0.125], ["V", "4b", 0, 0.25, 0.375], ["O", "16h", 0, 0.0571, 0.197]], "relaxed_in": "r²SCAN", "starting_structure": "a measured one from the Crystallography Open Database"}, "ground_state": {"method": "r²SCAN", "program": "dft", "energy_above_hull_meV_per_atom": 0, "magnetic_order": "none"}, "notes_on_the_results": {"notes": ["The same calculation in plain r²SCAN gives 517.08 eV. Part of that difference is the core's own, and alike in all of the element's crystals."]}, "run_times": {"this_property": ["HSE06 single point (12 atoms, 32 k-points): 11 s on 16 vCPUs (AMD EPYC).", "r²SCAN DFPT permittivity and Born charges with their ground state (12 atoms, 4×4×4 k-mesh, 4×4×4 k-mesh for the density and further k-points of its own for the field's response): 17 s on 4 vCPUs (AMD EPYC).", "pydefect, image-charge correction: 2 s on 4 vCPUs (AMD EPYC).", "HSE06 ΔSCF core-level binding energy from a ground state and a spin-polarised core-hole run (48 atoms, 2×2×2 k-mesh): 6.7 min on 16 vCPUs (AMD EPYC).", "r²SCAN single point (12 atoms, 32 k-points): 6 s on 4 vCPUs (AMD EPYC).", "r²SCAN ΔSCF core-level binding energy from a ground state and a spin-polarised core-hole run (48 atoms, 2×2×2 k-mesh): 16 s on 16 vCPUs (AMD EPYC).", "Together these used 1.9 vCPU-hours."]}}